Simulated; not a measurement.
{"formula": "LuBiO4", "space_group": "C2/c", "property": "effective masses", "method": {"name": "r²SCAN without spin–orbit coupling or phonons, as the bare bands' conductivity masses, averaged over each edge's carriers at 300 K", "program": "The DFT code and BoltzTraP2 26.3.1"}, "notes": ["A carrier's mass is the harmonic mean over directions.", "The distance to the next band is the least at one k-point, among the states within 0.1 eV of the edge.", "Spin–orbit coupling on its heavy atoms can change the masses markedly.", "r²SCAN puts lutetium's filled 4f level too high, so it may form the valence top here or mix into it, where a real crystal's doesn't.", "Coordinates of k are in the reciprocal axes of the conventional cell.", "The remaining notes are on the crystal's structure and ground state.", "The ground state's two gaps alone don't show whether spin–orbit coupling has inverted the bands."], "caution": "Some of these results are doubtful; see the notes after them.", "values": {"electron_mass_mₑ": 0.32, "electron_masses_by_direction_mₑ": {"at 4° from c": 0.27, "along b": 0.33, "at 4° from the normal to the bc plane": 0.37}, "electron_density_of_states_mass_mₑ": 0.31, "effective_density_of_conduction_states_at_300_K_per_cm3": 4.3e+18, "conduction_bottom_at": "Γ", "distance_to_the_next_conduction_band_eV": 1.48, "hole_mass_mₑ": 3.6, "hole_masses_by_direction_mₑ": {"at 10° from c": 2.4, "at 10° from the normal to the bc plane": 3.2, "along b": 9.8}, "hole_density_of_states_mass_mₑ": 3.7, "effective_density_of_valence_states_at_300_K_per_cm3": 1.8e+20, "valence_top_at": "zone-boundary point k = (0, 1, 0)", "distance_to_the_next_valence_band_eV": 0.2}, "structure": {"cell": {"a": 7.168, "b": 10.979, "c": 5.201, "beta": 131.79}, "sites": [["Lu", "4e", 0, 0.1341, 0.25], ["Bi", "4e", 0, 0.6064, 0.25], ["O", "8f", 0.1823, 0.2808, 0.6718], ["O", "8f", 0.248, 0.0279, 0.7609]], "relaxed_in": "r²SCAN", "starting_structure": "a calculated one from the Open Quantum Materials Database"}, "ground_state": {"method": "r²SCAN", "program": "dft", "energy_above_hull_meV_per_atom": 0, "magnetic_order": "none"}, "notes_on_the_results": {"notes": ["The gap of these bands, 0.99 eV, is well under HSE06's with spin–orbit coupling, 2.07, so a light band's mass is probably too light.", "The remaining notes are on the crystal's structure and ground state.", "At its size, the gap in r²SCAN is typically 20 to 40% too narrow, by our tests, and can be under half the real one."], "on_the_method": {"known_error": "We have no test on bands as narrow as its holes', whose masses depend strongly on the functional, and whose real carriers often hop as small polarons."}}, "run_times": {"this_property": ["r²SCAN single point with band energies, 5 runs (12 atoms, 144 k-points): from 5 s (bands at 110 k-points) to 17 s (bands at 223 k-points) on 16 vCPUs, summing to 66 s.", "BoltzTraP2, band interpolation and Boltzmann transport (12 atoms, 5 bands, 591 irreducible k-points): 8 s on 4 vCPUs (AMD EPYC).", "Together these used 18 vCPU-minutes."]}}